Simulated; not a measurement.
{"formula": "AgBiGeTe3", "space_group": "Imm2", "property": "orbital make-up of the electronic states", "method": {"name": "r²SCAN+rVV10, with Löwdin's projections of the states", "program": "our DFT code", "known_error": "In our tests on 61 crystals, our DFT code and VASP agreed within 0.05 eV on a centre and 1 point on a share nine times in ten, but another choice of orbitals often changes a share by 10 to 60% of itself, and typically moves a centre by 0.1 eV, or by 0.3 for an early metal's d and 0.7 for a metal's p."}, "notes": ["Our DFT code projects the states on free atoms' orbitals, made orthogonal by Löwdin's method, and our own script averages over energy, so counts and shares are approximate.", "A shell's centre is the mean energy of the middle 80% of its filled states, over all its element's atoms, and its marks are the means around their 10% and 90% points. Its count includes its share of the bonds, so a formally empty shell has one too.", "Energies are from the Fermi level, and states are counted down to −12 eV, or −17 for Bi 6s, Bi 6p, Ge 4s, Ge 4p, Te 5s and Te 5p. A shell may have gaps between its marks, so its centre is a mean and needn't be a level. Weight in a distant band can pull a mark far out, and the centre too.", "Densities of states are of both spins, and are converged to about 5%, except beside narrow peaks and in dips. Those at the Fermi level are averaged over about 0.1 eV, so beside a steep edge they take in its tail.", "The rest of the states lies in shells that aren't named, such as most elements' outer s, or in no orbital, as between the atoms. Most metals' empty p shells aren't projected on, so their neighbours' counts and shares take in part of that weight.", "These states are calculated without spin–orbit coupling, which would split Bi 6p and Te 5p.", "The remaining notes are on the crystal's structure and ground state.", "r²SCAN+rVV10 puts Cu's and Ag's filled d levels too high, so such a compound's gap is typically 0.6 to 1.1 eV too narrow, and can close."], "values": {"filled_shells": {"Ag 4d": {"electrons_per_atom": 9.9, "centre_eV": -4.17, "lower_mark_eV": -4.8, "upper_mark_eV": -3.0}, "Bi 6s": {"electrons_per_atom": 1.9, "centre_eV": -11.26, "lower_mark_eV": -13.4, "upper_mark_eV": -5.1}, "Bi 6p": {"electrons_per_atom": 2.6, "centre_eV": null, "lower_mark_eV": null, "upper_mark_eV": -1.5}, "Ge 4s": {"electrons_per_atom": 1.9, "centre_eV": -7.57, "lower_mark_eV": -11.2, "upper_mark_eV": -1.5}, "Ge 4p": {"electrons_per_atom": 2.1, "centre_eV": null, "lower_mark_eV": null, "upper_mark_eV": -1.4}, "Te 5s": {"electrons_per_atom": 1.8, "centre_eV": -11.34, "lower_mark_eV": -12.9, "upper_mark_eV": -7.2}, "Te 5p": {"electrons_per_atom": 4.4, "centre_eV": -2.93, "lower_mark_eV": -5.9, "upper_mark_eV": -0.9}}, "states_at_the_fermi_level_per_eV_per_atom": 0.033, "mean_states_per_eV_per_atom_in_ranges_from_the_fermi_level": {"−1.5 to 0 eV": 0.48, "−0.3 to 0 eV": 0.13, "0 to 0.3 eV": 0.063, "0 to 1.5 eV": 0.38}, "shares_at_the_fermi_level_percent": {"Bi 6p": 38, "Te 5p": 37, "Te 5s": 6, "Ag 4d": 5, "Ge 4s": 5, "Ge 4p": 5, "Bi 6s": 1, "the rest": 3}, "states_at_the_fermi_level_per_eV_per_atom_of_its_element": {"Ag 4d": 0.01, "Bi 6s": 0.003, "Bi 6p": 0.076, "Ge 4s": 0.009, "Ge 4p": 0.009, "Te 5s": 0.004, "Te 5p": 0.025}}, "structure": {"cell": {"a": 4.314, "b": 6.062, "c": 12.947}, "sites": [["Ag", "2a", 0, 0, 0], ["Bi", "2a", 0, 0, 0.3374], ["Ge", "2a", 0, 0, 0.6757], ["Te", "2b", 0, 0.5, 0.016], ["Te", "2b", 0, 0.5, 0.3364], ["Te", "2b", 0, 0.5, 0.6652]], "relaxed_in": "r²SCAN+rVV10", "starting_structure": "a calculated one from the Materials Project"}, "ground_state": {"method": "r²SCAN+rVV10", "program": "our DFT code", "energy_above_hull_meV_per_atom": 63, "magnetic_order": "none"}, "notes_on_the_results": {"notes": ["Part of Bi 6p lies far down, among the s bands, which pull its lower mark down to −10.0 eV, and can pull its centre too, which comes out at −4.13 eV, so neither is given as a value.", "Part of Ge 4p lies far down, among the s bands, which pull its lower mark down to −10.5 eV, and can pull its centre too, which comes out at −3.92 eV, so neither is given as a value.", "Within 1.5 eV of the Fermi level the density of states, per eV and atom and averaged over about 0.1 eV, is highest (0.72) at +1.10 eV. Within 1.5 eV of the Fermi level it is lowest (0.020) at +0.05 eV.", "The remaining notes are on the crystal's structure and ground state.", "Spin–orbit coupling takes the ground state's density of states at the Fermi level from 0.03 to 0.06 per eV per atom."]}, "run_times": {"this_property": ["Our DFT code, r²SCAN+rVV10 single point with density of states (6 atoms, 9×9×9 k-mesh, 16×16×16 k-mesh for the density of states): 48 s on 16 vCPUs (AMD EPYC)."]}}